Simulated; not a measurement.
{"formula": "CoSn(BO3)2", "space_group": "R-3", "property": "lattice thermal conductivity", "of": {"temperature_K": 300}, "method": {"name": "the phonons' Boltzmann equation with three-phonon, four-phonon and isotope scattering but none by spins, and wave-like tunnelling between branches, on forces from r²SCAN+U", "program": "The DFT code, phono3py 4.13 and FourPhonon 1.3, with our own scripts for the force constants", "known_error": "In our test of r²SCAN near 300 K on 44 crystals that are bonded in three dimensions, it lay typically 13% above single crystals' measured values and 50% above polycrystals', and one in ten was off by a factor of 2. None of those was a metal or a magnet, or held hydrogen."}, "notes": ["The conductivity is a mean over directions, for the perfect lattice as it is at 0 K, whether or not that survives to this temperature.", "The force constants were fitted to the forces in 142 randomly displaced supercells, with Born charges found by perturbation theory with PBEsol+U, on the crystal as relaxed in that, with a U of 3.32 eV on Co.", "The forces are those of the ferromagnetic state that was calculated, at 0 K. Heat that the spins carry is left out, and so is their scattering of phonons. That scattering would lower the lattice's part, above all where the spins are disordered. In our test at 300 K, MnF₂, MnO and MnTe, and NiO and Fe₂O₃ with a U, came out at 0.7 to 1.4 times their measured conductivities, but Cr₂O₃ at 3.4 times.", "The strongest bonds set the cubic forces' share, which says little of a loosely held atom.", "The carriers' medians are weighted by the heat that each mode carries, and that of the free path needn't be the product of the other two. These medians follow whichever modes still carry the heat, so more scattering can raise them.", "Branches are counted from the lowest at each wavevector.", "The phonons' mesh has 1,089 wavevectors, and a listed mode's share of the heat is that of all its equivalent wavevectors together. The modes nearest Γ also stand for the longer waves that the mesh misses, so their shares, and those of the lowest frequencies, depend on the mesh.", "Tunnelling between branches is in the conductivity, and is left out of the shares of the heat and of the medians.", "The grains' walls are taken to scatter every phonon. The values by axis within one grain include tunnelling.", "The crystal is taken as perfectly ordered, and any mixing of its elements on one kind of site, as in a solid solution, would usually lower the conductivity, and greatly if their masses differ widely.", "The heat capacity and the diffusivity too are the vibrations' alone.", "Wavevectors q are in the reciprocal axes of the conventional cell.", "The values leave out spin–orbit coupling.", "The remaining notes are on the crystal's structure and ground state.", "In our tests on oxides, the gap in r²SCAN with a U missed measured ones by 0.5 eV on average, and was about as often too wide as too narrow.", "r²SCAN+U can choose the wrong magnetic order, or give one to a crystal that really has none."], "caution": "The crystal's structure or ground state is in some doubt; see the notes after the results.", "values": {"conductivity_W_per_m_K": 15, "conductivity_by_axis_W_per_m_K": {"a": 16, "b": 16, "c": 13}, "isotopically_pure_conductivity_W_per_m_K": 16, "conductivity_in_100_nm_grains_W_per_m_K": 8.8, "conductivity_by_axis_within_one_100_nm_grain_W_per_m_K": {"a": 9.9, "b": 9.9, "c": 6.7}, "frequency_below_which_heat_is_carried_in_100_nm_grains_cm-1": {"50%": 113, "90%": 268}, "percent_of_heat_by_the_lowest_three_branches_in_100_nm_grains": 77, "lattice_thermal_diffusivity_mm2_per_s": 5.7, "isochoric_heat_capacity_MJ_per_m3_K": 2.67, "heat_carriers": {"median_free_path_nm": 57, "median_speed_km_per_s": 3.9, "median_lifetime_ps": 13, "percent_of_heat_capacity_that_carries_half_the_heat": 1.1}, "frequency_below_which_heat_is_carried_cm-1": {"50%": 93, "90%": 208}, "percent_of_heat_by_frequency_cm-1": {"0 to 50": 21, "50 to 100": 34, "100 to 150": 29, "150 to 200": 5, "200 to 250": 4, "250 to 300": 3, "over 300": 4}, "percent_of_heat_by_branch": {"1": 25, "2": 34, "3": 28, "4": 2, "5": 2, "6": 1, "7 to 30": 9}, "modes_that_carry_the_most_heat": [{"branch": 3, "at": "q = (1/11, 0, 0)", "equivalent_wavevectors": 6, "frequency_cm-1": 61, "speed_km_per_s": 8.1, "lifetime_ps": 29, "percent_of_heat": 5.3}, {"branch": 2, "at": "q = (1/11, 0, 0)", "equivalent_wavevectors": 6, "frequency_cm-1": 34, "speed_km_per_s": 4.7, "lifetime_ps": 82, "percent_of_heat": 4.9}, {"branch": 2, "at": "q = (1/11, 0, 1/3)", "equivalent_wavevectors": 6, "frequency_cm-1": 41, "speed_km_per_s": 3.9, "lifetime_ps": 110, "percent_of_heat": 4.2}, {"branch": 3, "at": "q = (0, 0, 1/3)", "equivalent_wavevectors": 2, "frequency_cm-1": 47, "speed_km_per_s": 6.2, "lifetime_ps": 100, "percent_of_heat": 4.0}, {"branch": 1, "at": "q = (0, 1/11, 1/3)", "equivalent_wavevectors": 6, "frequency_cm-1": 43, "speed_km_per_s": 4.0, "lifetime_ps": 67, "percent_of_heat": 2.6}, {"branch": 3, "at": "q = (0, 1/11, 1/3)", "equivalent_wavevectors": 6, "frequency_cm-1": 71, "speed_km_per_s": 6.8, "lifetime_ps": 22, "percent_of_heat": 2.5}, {"branch": 1, "at": "q = (1/11, 0, 1/3)", "equivalent_wavevectors": 6, "frequency_cm-1": 38, "speed_km_per_s": 3.9, "lifetime_ps": 46, "percent_of_heat": 1.7}, {"branch": 3, "at": "q = (1/11, 0, 1/3)", "equivalent_wavevectors": 6, "frequency_cm-1": 77, "speed_km_per_s": 7.3, "lifetime_ps": 12, "percent_of_heat": 1.6}], "heat_capacity_weighted_anharmonic_linewidth_percent_of_frequency": 0.92, "cubic_forces_at_classical_thermal_displacements_percent_of_harmonic": 13, "four_phonon_percent_of_heat_carrying_phonons_scattering": 4, "tunnelling_percent_of_conductivity": 2}, "structure": {"cell": {"a": 4.735, "c": 14.918}, "sites": [["Co", "3a", 0, 0, 0], ["Sn", "3b", 0, 0, 0.5], ["B", "6c", 0, 0, 0.2482], ["O", "18f", 0.0053, 0.2933, 0.2483]], "relaxed_in": "r²SCAN+U (U = 2.3 eV on Co)", "starting_structure": "a calculated one, made by putting other elements into a structure from the Materials Project or the Crystallography Open Database and relaxing it with the learned potential PET-OMat"}, "ground_state": {"method": "r²SCAN+U", "program": "dft", "energy_above_hull_meV_per_atom": 0, "magnetic_order": "ferromagnetic", "kind_of_order_is_decided_in_this_method": false}, "notes_on_the_results": {"notes": ["The conductivity would be 4% higher without four-phonon scattering, and 1% higher in the relaxation-time approximation.", "Our own correction for the longest sound waves, which phono3py's mesh samples poorly, gives 13% of the conductivity.", "By the fitted force constants, the lowest optical mode at Γ is 197 cm⁻¹, with 40% of its kinetic energy on Co, 30% on Sn and 29% on O; and the lowest mode of the waves that double the cell, at q = (0, 0, 3/2), is 97 cm⁻¹, moving the atoms mostly perpendicular to c, with 62% of its kinetic energy on Sn and 31% on O. A mode can be low because its atoms are heavy, so these shares needn't show which atom is held most loosely.", "A separate calculation of its harmonic spectrum, by frozen waves, found no imaginary mode at its own wavevectors.", "The remaining notes are on the crystal's structure and ground state.", "The magnetic order is undecided, since the lowest states are too close to rank with confidence."]}, "run_times": {"this_property": ["Drawing of randomly displaced supercells: 2 s on 4 vCPUs (AMD EPYC).", "r²SCAN+U single point, 122 runs (spin-polarised): from 10 s (40 atoms, 12 k-points) to 2.1 min (50 atoms, 9 k-points) on 16 vCPUs, summing to 49 min.", "r²SCAN+U single point, 24 runs (30 atoms, spin-polarised): from 22 s (9 k-points) to 35 s (12 k-points) on 4 vCPUs (AMD EPYC), summing to 11 min.", "PBEsol+U single point, 5 runs (10 atoms, spin-polarised): from 6 s (4×4×4 k-mesh, light settings) to 14 s (432 k-points) on 4 vCPUs (AMD EPYC), summing to 44 s.", "PBEsol+U search for the lowest filling of the orbitals, 2 runs (10 atoms, 25 k-points, spin-polarised, light settings): 3 to 9 s each on 4 vCPUs (AMD EPYC).", "PBEsol+U relaxation (10 atoms, 100 k-points, spin-polarised, 6 steps): 14 s on 4 vCPUs (AMD EPYC).", "PBEsol+U single point with band energies (10 atoms, 432 k-points, bands at 138 k-points, spin-polarised): 9 s on 16 vCPUs (AMD EPYC).", "PBEsol+U single point with band energies (10 atoms, 432 k-points, bands at 32 k-points, spin-polarised): 14 s on 4 vCPUs (AMD EPYC).", "PBEsol+U DFPT permittivity and Born charges with their ground state (10 atoms, 100 k-points, 144-point k-mesh for the field's response in a reduced basis, 600-point k-mesh for the sum of the electric susceptibility, spin-polarised): 81 s on 16 vCPUs (AMD EPYC).", "phono3py and FourPhonon, phonon Boltzmann transport with three-phonon scattering and randomly sampled four-phonon processes, after a fit of force constants to given forces (10 atoms, 1,089 three-phonon q-points): 3.8 min on 16 vCPUs (Intel Xeon).", "Together these used 15 vCPU-hours."]}}